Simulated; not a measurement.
{"formula": "ZnHfF6", "space_group": "R-3", "property": "band gap", "method": {"name": "HSE06, without phonons or spin–orbit coupling, but for the values that name the coupling", "program": "dft", "known_error": "In our tests on 19 halides to which it gave over 6 eV, HSE06 was 2 eV narrower than the measured gap on average."}, "notes": ["The change that spin–orbit coupling makes to the gap is from HSE06 made self-consistent with it.", "Coordinates of k are in the reciprocal axes of the conventional cell."], "values": {"band_gap_eV": 8.68, "gap_type": "indirect", "valence_top_at": "zone-boundary point k = (0.5, 0, 0.5)", "conduction_bottom_at": "Γ", "least_direct_gap_eV": 9.17, "least_direct_gap_at": "Γ", "band_gap_with_spin_orbit_eV": 8.65, "least_direct_gap_with_spin_orbit_eV": 9.16}, "structure": {"cell": {"a": 5.357, "c": 13.991}, "sites": [["Zn", "3a", 0, 0, 0], ["Hf", "3b", 0, 0, 0.5], ["F", "18f", 0.0008, 0.3999, 0.2495]], "relaxed_in": "r²SCAN", "starting_structure": "a calculated one, made by putting other elements into a structure from the Materials Project or the Crystallography Open Database and relaxing it with the learned potential PET-OMat"}, "ground_state": {"method": "r²SCAN", "program": "dft", "energy_above_hull_meV_per_atom": 10, "band_gap_eV": 6.89, "band_gap_with_spin_orbit_eV": 6.87, "magnetic_order": "none"}, "run_times": {"this_property": ["HSE06 single point with band energies, 2 runs (8 atoms): 6 s (3×3×3 k-mesh, bands at 1 k-point) and 8 s (50 k-points, bands at 6 k-points) on 16 vCPUs (AMD EPYC).", "HSE06+SOC single point with band energies (8 atoms, 3×3×3 k-mesh, bands at 1 k-point): 22 s on 16 vCPUs (Intel Xeon 6975P-C).", "Together these used 9.6 vCPU-minutes."]}}